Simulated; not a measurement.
{"formula": "Mg2ScPN4", "space_group": "Pmn2_1", "property": "spin–orbit splittings at the band edges", "method": {"name": "r²SCAN with spin–orbit coupling", "program": "dft", "known_error": "In our tests on 11 semiconductors with no atom heavier than tellurium, r²SCAN's split-off energies were typically 5% under the measured ones (in Carrier and Wei, arXiv:cond-mat/0403409), while its gaps are usually too narrow, and its spin splittings have had only one test against measurement (Sakano et al., arXiv:1205.3005)."}, "notes": ["The bands, and so the gap, were made self-consistent with spin–orbit coupling, with no atom moved.", "Coordinates of k are in the reciprocal axes of the conventional cell.", "The remaining notes are on the crystal's structure and ground state.", "The gap in r²SCAN is typically 20 to 30% too narrow, by our tests."], "values": {"r²SCAN_gap_without_the_coupling_eV": 3.15, "r²SCAN_gap_with_the_coupling_eV": 3.15, "valence_top_at": "near k = (0.21, 0.5, 0)", "conduction_bottom_at": "zone-boundary point k = (0, 0.5, 0)", "valence_spin_splitting_meV": 5, "conduction_spin_splitting_meV": 0, "conduction_spin_splitting_coefficient_α_eV_Å": "under 0.05"}, "structure": {"cell": {"a": 6.576, "b": 5.624, "c": 5.061}, "sites": [["Mg", "4b", 0.2466, 0.1687, 0], ["Sc", "2a", 0, 0.3514, 0.4945], ["P", "2a", 0, 0.6761, 0.0139], ["N", "2a", 0, 0.3913, 0.9169], ["N", "2a", 0, 0.6855, 0.3401], ["N", "4b", 0.2111, 0.8102, 0.9113]], "relaxed_in": "r²SCAN", "starting_structure": "a calculated one from the Alexandria database"}, "ground_state": {"method": "r²SCAN", "program": "dft", "energy_above_hull_meV_per_atom": 92, "magnetic_order": "none"}, "notes_on_the_results": {"notes": ["Without the coupling, neither edge is a threefold level that lies clear of the other bands, so no split-off energy is given.", "Spins at the valence edge: the band's two branches lie 5.4 meV apart. The edge lies 0.199 Å⁻¹ from the zone-boundary point k = (0, 0.5, 0), where time reversal makes them meet, and 36 meV higher than the band there. That is more than the splitting, so the edge has been moved by something else, and no linear coefficient describes it.", "Spins at the conduction edge: the band's two branches lie within 1 meV of each other. Near the zone-boundary point k = (0, 0.5, 0) they have no splitting that is linear in k, or one with a coefficient under 0.05 eV Å. The fit gives about 0.028, which is too small to be resolved here."]}, "run_times": {"this_property": ["r²SCAN+SOC single point with band energies (16 atoms, 48 k-points, with a search for the band edges over many further k-points): 36 s on 16 vCPUs (AMD EPYC)."]}}